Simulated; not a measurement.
{"formula": "TaNb2Sn", "space_group": "P4_2/mmc", "property": "phonon-limited electrical resistivity", "method": {"name": "Harmonic phonons and their coupling to the electrons by linear response in PBEsol, with spin–orbit coupling, and then the Boltzmann equation, whose result our own script scales to the converged plasma energy", "program": "dft", "known_error": "In our tests on 16 heavy metals it gave 0.6 to 1.3 times the measured resistivities, and typically 0.85 times."}, "notes": ["Ta and Nb are ordered here on sites with like surroundings, over which a real sample may mix them at random. The resistivity is the ordered model's. Scattering by disorder is left out, and can far outweigh the phonons', so the disordered alloy's may be many times higher.", "The mesh of phonons stands for a supercell 16 Å wide. The electrons' smearing of 0.4 eV, with which the phonons were calculated, can hide a weak charge-density wave. For the sums over the Fermi surface, the phonons and their coupling were interpolated onto a much denser mesh.", "The resistivity that is given without an axis is the inverse of the conductivity's mean over directions, the mean free path is a mean too, and the plasma energy a root mean square.", "In our tests on 19 superconductors, which were without spin–orbit coupling, λ in PBEsol missed the value inferred from experiment by a factor of 1.4 on average.", "It's in PBEsol since we don't run r²SCAN's linear response with spin–orbit coupling."], "caution": "Some of these results are doubtful; see the notes after them.", "values": {"resistivity_300K_microohm_cm": 140, "resistivity_by_axis_300K_microohm_cm": {"a": 140, "c": 130}, "resistivity_rise_300K_percent_per_K": 0.35, "resistivity_77K_microohm_cm": 26, "resistivity_of_8nm_wire_along_best_of_three_axes_300K_microohm_cm": 140, "current_weighted_mean_free_path_300K_nm": 1.1, "drude_lifetime_300K_fs": 3.3, "electronic_thermal_conductivity_by_wiedemann_franz_300K_W_per_m_K": 5.2, "plasma_energy_eV": 3.2, "plasma_energy_by_axis_eV": {"a": 3.2, "c": 3.3}, "root_mean_square_fermi_speed_1e6_m_per_s": 0.24, "states_of_both_spins_at_fermi_level_per_eV_per_atom": 1.24, "electron_phonon_coupling_lambda": 1.36, "transport_electron_phonon_coupling": 1.39, "phonon_energy_below_which_half_of_the_transport_coupling_lies_meV": 13, "phonon_energy_below_which_half_of_the_resistivity_at_77K_lies_meV": 11}, "structure": {"cell": {"a": 5.257, "c": 5.386}, "sites": [["Ta", "2e", 0, 0, 0.25], ["Nb", "4k", 0.2416, 0.5, 0.5], ["Sn", "2c", 0, 0.5, 0]], "relaxed_in": "r²SCAN", "starting_structure": "a calculated one from the Open Quantum Materials Database"}, "ground_state": {"method": "r²SCAN", "program": "dft", "energy_above_hull_meV_per_atom": 0, "magnetic_order": "none"}, "notes_on_the_results": {"notes": ["The values aren't for the structure given, but for the one to which it relaxes again in PBEsol without spin–orbit coupling, where its volume is 2.3% smaller.", "The density of states is averaged over much less than 0.1 eV, and a mean over that range differs from it.", "In μΩ cm, the resistivity is 1207 times the transport coupling, λ_tr, over the square of the plasma energy in eV, times 0.97 for how fully 300 K excites the phonons, and times 0.90 for the rest: the current favours the states that scatter least, and the bands change within kT of the Fermi level. The rise with temperature and the value at 77 K are by Ziman's formula, which at 77 K lay 10 to 80% above the full Boltzmann equation in our tests.", "The mean free path is so short that a real crystal's resistivity would begin to saturate, below the value given. The wire is a square one along c, the best of three directions at right angles, whose walls scatter every electron diffusely. Wires in other directions may differ: in our two tests on cubic metals, they gave up to 7% more in NiAl, and about twice as much in ReO₃.", "The mean free path isn't scaled to the converged plasma energy, and its convergence with the mesh for the Fermi surface wasn't checked. With an eighth of the points on the mesh for the Fermi surface, the resistivity comes out 15% lower, and changes by up to 16% along single directions, and the wire's differs by 7%. That is usually mostly the coarser mesh's own error, and no error bar. The full mesh's density of states is within 3% of the converged one. The phonons' own mesh wasn't refined. The phonons were calculated directly at none of the wavevectors that would double the primitive cell, so an instability there could be missed.", "Its λ is over 1.3, and one so large is often overstated. In our test, three compounds with one got about two to three times the λ that measurements give. The resistivity rises with λ. Spin fluctuations are left out, and if they are strong here they would add to the resistivity."]}, "run_times": {"this_property": ["PBEsol single point, 2 runs (8 atoms): 3 s (54 k-points) and 14 s (588 k-points) on 4 vCPUs.", "PBEsol relaxation (8 atoms, 250 k-points, 5 steps): 13 s on 16 vCPUs (Intel Xeon).", "PBEsol+SOC DFPT electron–phonon coupling with its ground state, Boltzmann resistivity and Eliashberg equations (8 atoms, 6×6×6 k-mesh, 3×3×3 q-mesh, 16×16×16 fine k- and q-mesh): 19 h on 60 vCPUs (AMD EPYC).", "Together these used 1139 vCPU-hours."]}}